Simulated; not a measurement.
{"formula": "Sc3Au2In", "space_group": "P-3m1", "property": "relaxed structure and formation energy", "method": {"name": "r²SCAN", "program": "our DFT code", "known_error": "On alloys and other crystals with few anions or none in our tests, it missed measured formation enthalpies by 0.05 eV per atom and volumes by 1.5% on average. Its competing phases and elements may have used one too. Put on one zero, their energies agreed within 0.13 meV per atom in nine of ten, but about one magnetic run in fifty ended in another state."}, "notes": ["A learned potential took the relaxation's first steps, and DFT finished it. No distortion of lower symmetry was looked for, except any that an order of spins or orbitals brings, so the crystal may be unstable against one.", "The values with spin–orbit coupling rest on a further run, with no atom moved. All the others leave it out. In our tests on six compounds, our DFT code and VASP differed by 0.01 eV per atom on average in the coupling's effect on the formation energy.", "The hull is built from a list of measured and predicted phases of these elements, in the same method. Most of those were relaxed by a learned potential and then loosely by DFT, which in a few left the potential's cell as it was.", "In our tests the cohesive energies of 22 transition metals missed by 0.4 eV per atom on average, and a compound carries its elements' errors in proportion.", "The states at the Fermi level are averaged over about 0.1 eV.", "A label such as Sc1 counts that element's sites, in the structure's order.", "The formation energy is relative to hcp Sc (ferromagnetic in r²SCAN, unlike the real metal; the moments lower that metal by about 40 meV per Sc atom), fcc Au and tetragonal In."], "caution": "Some of these results are doubtful; see the notes after them.", "values": {"formation_energy_eV_per_atom": -0.764, "energy_above_hull_meV_per_atom": 2, "cohesive_energy_eV_per_atom": 4.32, "band_gap_eV": 0.0, "states_at_fermi_level_per_eV_per_atom": 0.64, "unenhanced_sommerfeld_coefficient_mJ_per_K2_per_mol_of_atoms": 1.5, "density_g_per_cm3": 8.81, "volume_Å3_per_atom": 20.22, "magnetic_order": "none", "formation_energy_with_spin_orbit_eV_per_atom": -0.794, "band_gap_with_spin_orbit_eV": 0.0, "states_at_fermi_level_with_spin_orbit_per_eV_per_atom": 0.55, "dimensions_of_bonding": 3, "is_polar": false, "nearest_neighbours_Å": {"Sc–Au": 2.81, "Sc–In": 3.01}, "neighbours": {"Sc1": "2 In at 3.01 Å, 6 Au at 3.09 Å and 6 Sc at 3.29 Å", "Sc2": "5 Au (3 at 2.81, 1 at 2.92 and 1 at 3.11 Å), 3 In at 3.05 Å and 3 Sc at 3.29 Å", "Au": "8 Sc at 2.81 to 3.11 Å and 3 In at 3.24 Å", "In": "8 Sc (2 at 3.01 and 6 at 3.05 Å) and 6 Au at 3.24 Å"}, "shortest_distances_of_other_pairs_Å": {"Au–Au": 3.88}, "lowest_mixture_of_other_formulas": [{"formula": "Sc5Au2In4", "space_group": "Pbam", "share_of_atoms": 0.458, "formation_energy_eV_per_atom": -0.695, "structure_is_by_analogy": true}, {"formula": "ScAu", "space_group": "Cmcm", "share_of_atoms": 0.417, "formation_energy_eV_per_atom": -0.86, "structure_is_by_analogy": true}, {"formula": "Sc2Au", "space_group": "Pnma", "share_of_atoms": 0.125, "formation_energy_eV_per_atom": -0.715, "structure_is_from": "the Materials Project"}], "energy_above_that_mixture_meV_per_atom": 2}, "structure": {"cell": {"a": 4.821, "c": 6.027}, "sites": [["Sc", "1a", 0, 0, 0], ["Sc", "2d", "1/3", "2/3", 0.2921], ["Au", "2d", "1/3", "2/3", 0.7763], ["In", "1b", 0, 0, 0.5]], "relaxed_in": "r²SCAN", "before_relaxation": {"source": "a guess, made by putting other elements into another crystal's structure, and relaxing or resizing it with learned potentials", "space_group": "P-3m1", "cell": {"a": 4.831, "c": 6.018}, "sites": [["Sc", "1a", 0, 0, 0], ["Sc", "2d", "1/3", "2/3", 0.2987], ["Au", "2d", "1/3", "2/3", 0.7811], ["In", "1b", 0, 0, 0.5]]}}, "notes_on_the_results": {"notes": ["The ScAu in the mixture lies 5 meV per atom below a measured form, which is in space group Pm-3m (COD 1510291).", "Learned potentials relaxed some other structures of this formula and put them higher, and DFT didn't calculate them, so one may still be lower. The nearest is in space group P4/mmm, and is estimated to lie about 20 meV per atom higher.", "The relaxed crystal is itself among the listed phases, one built by analogy with a form of Sc₃Cd₂In.", "No lower state came from starting with parallel or opposed spins."]}, "run_times": {"relaxation_and_ground_state": ["The learned potential PET-MAD, first guess at the structure, which DFT may not use (6 atoms): 12 s on 4 vCPUs (AMD EPYC).", "Our DFT code, r²SCAN single point, 10 runs: from 8 s (6 atoms, 288 k-points, light settings) to 17 s (12 atoms, 144 k-points, spin-polarised, light settings) on 4 vCPUs (AMD EPYC), summing to 2.1 min.", "Our DFT code, r²SCAN single point (12 atoms, 144 k-points, spin-polarised, light settings): 12 s on 16 vCPUs (AMD EPYC).", "Our DFT code, r²SCAN relaxation (6 atoms, 384 k-points, 5 steps): 17 s on 4 vCPUs (AMD EPYC).", "Our DFT code, r²SCAN single point with band energies (6 atoms, 448 k-points, bands at 227 k-points): 21 s on 4 vCPUs (AMD EPYC).", "Our DFT code, r²SCAN single point with density of states (6 atoms, 144 k-points, 1,152-point k-mesh for the density of states): 15 s on 4 vCPUs (AMD EPYC).", "Our DFT code, r²SCAN+SOC single point with density of states (6 atoms, 144 k-points, 1,152-point k-mesh for the density of states): 17 s on 16 vCPUs (AMD EPYC).", "Together these used 20 vCPU-minutes."]}}